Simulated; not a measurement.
{"formula": "AgMgVO4", "space_group": "I-4", "property": "Pockels effect", "method": {"name": "r²SCAN perturbation theory for χ⁽²⁾, the Raman tensors, the Born charges and the vibrations at Γ, in a clamped cell at 0 K and at low optical frequency", "program": "The DFT code, with our own scripts for combining those by Veithen, Gonze and Ghosez's formula", "known_error": "In our tests on ten bulk crystals with gaps over 1.5 eV in r²SCAN, a main entry was typically 16% from the measured one and 0.6 to 1.3 times it, but three or four times off against films of AlN and GaN, and other entries were rougher."}, "notes": ["r is in Voigt's notation, with x, y and z along a, b and c. Symmetry gives the entries that aren't listed, and all change sign in the inverted crystal.", "Each largest value is over all polarisations of the light and directions of the field. The field's sense, which isn't given, is the one that makes r positive, and its parts' signs follow that.", "A field E changes the refractive index n by −n³rE/2.", "The remaining notes are on the crystal's structure and ground state.", "r²SCAN puts Cu's and Ag's filled d levels too high, so such a compound's gap is typically 0.8 to 1.5 eV too narrow, and can close."], "caution": "The crystal's structure or ground state is in some doubt; see the notes after the results.", "values": {"largest_r_pm_per_V": 4.09, "largest_n3r_pm_per_V": 24.7, "largest_n3r_over_the_permittivity_along_the_field_pm_per_V": 2.96, "of_the_largest_r": {"light_polarised": "at θ = 90° from z and φ = 5° from x", "field": "along c", "electrons_part_pm_per_V": -1.87, "ions_part_pm_per_V": 5.96, "clamped_permittivity_along_the_field": 8.49, "vibrations_that_give_most": [{"frequency_cm-1": 70, "part_pm_per_V": 4.73, "kinetic_energy": "56% on Ag, 20% on O and 15% on V"}, {"frequency_cm-1": 298, "part_pm_per_V": 1.85, "kinetic_energy": "49% on Mg and 48% on O"}]}, "of_the_largest_n3r_over_the_permittivity": {"light_polarised": "at θ = 67° from z and φ = 5° from x", "field": "at θ = 42° from z and φ = 54° from x", "refractive_index": 1.833, "r_pm_per_V": 3.56, "electrons_part_pm_per_V": -1.09, "ions_part_pm_per_V": 4.65, "clamped_permittivity_along_the_field": 7.39, "vibrations_that_give_most": [{"frequency_cm-1": 70, "part_pm_per_V": 2.98, "kinetic_energy": "56% on Ag, 20% on O and 15% on V"}, {"frequency_cm-1": 298, "part_pm_per_V": 1.16, "kinetic_energy": "49% on Mg and 48% on O"}]}, "r_pm_per_V": {"r13": 4.04, "r41": 1.74, "r51": 1.04, "r63": 0.65}, "electrons_parts_pm_per_V": {"r13": -2.13, "r41": 1.37, "r51": -1.95, "r63": 1.5}, "ions_parts_pm_per_V": {"r13": 6.17, "r41": 0.37, "r51": 2.99, "r63": -0.85}, "refractive_indices_for_light_polarised": {"across c": 1.82, "along c": 1.905}}, "structure": {"cell": {"a": 5.138, "c": 8.189}, "sites": [["Ag", "2a", 0, 0, 0], ["Mg", "2b", 0, 0, 0.5], ["V", "2c", 0, 0.5, 0.25], ["O", "8g", 0.157, 0.2772, 0.3706]], "relaxed_in": "r²SCAN", "starting_structure": "a calculated one from the Alexandria database"}, "ground_state": {"method": "r²SCAN", "program": "dft", "energy_above_hull_meV_per_atom": 62, "magnetic_order": "none"}, "notes_on_the_results": {"notes": ["The electrons' response keeps r²SCAN's own gap, which is about 2.9 eV on its k-mesh, though a mesh can miss the band edges. The cell is clamped, as above its acoustic resonances, so the part that a piezoelectric strain adds is left out.", "The product n³r is largest for about the same light and field as r.", "The remaining notes are on the crystal's structure and ground state.", "Another structure of this formula, one from the Materials Project in space group Pnma, lies 51 meV per atom below the crystal."]}, "run_times": {"this_property": ["r²SCAN DFPT Raman tensors and χ⁽²⁾ with their ground state (7 atoms, 5×5×5 k-mesh, further k-points of its own for the field's response): 22 s on 16 vCPUs (Intel Xeon).", "r²SCAN DFPT Γ-point phonons, permittivity and Born charges with their ground state (7 atoms, 128 k-points, further k-points of its own for the field's response): 9 s on 16 vCPUs (AMD EPYC).", "Together these used 8.3 vCPU-minutes."]}}